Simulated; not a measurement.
{"formula": "C4H16Mn2N2O14P2", "space_group": "P2_1/c", "property": "refractive index and optical absorption", "method": {"name": "r²SCAN+U+rVV10 by independent particles, moved to HSE06's gap, without excitons, local fields, phonons or spin–orbit coupling", "program": "dft", "known_error": "We have no test on magnets, and in our tests on 54 other crystals with direct gaps over 1.2 eV, it missed the refractive index measured below the gap by 3% on average."}, "notes": ["In a magnet one shift for all transitions is crude, and those within an ion's own shell, which colour many such crystals, are missing.", "The onsets share the error of HSE06's gap. In our tests on eight chalcogenides of divalent manganese, HSE06 missed the measured gap by 0.3 eV on average, and was about 1 eV too narrow in the one oxide.", "The remaining notes are on the crystal's structure and ground state.", "In our tests on oxides of divalent Mn or Ni, the gap in r²SCAN with a U was mostly too narrow, by up to 1.8 eV.", "r²SCAN+U+rVV10 can choose the wrong magnetic order, or give one to a crystal that really has none."], "caution": "Some of these results are doubtful; see the notes after them.", "values": {"refractive_index_at_long_wavelengths": 1.6, "electronic_permittivity": 2.55, "refractive_index_at_589_nm": 1.61, "refractive_index_at_589_nm_by_polarisation": {"along b": 1.58, "at 24° from a": 1.59, "at 36° from c": 1.66}, "birefringence_at_long_wavelengths": 0.067, "birefringence_at_589_nm": 0.071, "abbe_number": 58, "onset_of_direct_absorption_at_1_per_μm_eV": 3.79, "onset_above_band_gap_eV": 0.04, "onset_of_direct_absorption_at_10_per_μm_eV": 6.77, "direct_absorption_at_589_nm_per_μm": 0, "efficiency_of_an_ideal_solar_cell_0.5_μm_thick_by_direct_absorption_percent": 0.2}, "structure": {"cell": {"a": 5.314, "b": 8.83, "c": 15.43, "beta": 102.1}, "sites": [["N", "4e", 0.0532, 0.073, 0.1166], ["H", "4e", -0.0007, 0.1839, 0.1022], ["H", "4e", 0.0898, 0.516, 0.3585], ["H", "4e", 0.1638, 0.6217, 0.5573], ["H", "4e", 0.208, 0.079, 0.1705], ["H", "4e", 0.281, 0.0525, 0.0221], ["H", "4e", 0.3392, 0.656, 0.8777], ["H", "4e", 0.4307, 0.1816, 0.4493], ["H", "4e", 0.3661, 0.7325, 0.7922], ["Mn", "4e", 0.2987, 0.5027, 0.1823], ["C", "4e", 0.0948, 0.5566, 0.9865], ["C", "4e", 0.1151, 0.5043, 0.5386], ["P", "4e", 0.1893, 0.2345, 0.3212], ["O", "4e", 0.0398, 0.608, 0.9087], ["O", "4e", 0.098, 0.7032, 0.2068], ["O", "4e", 0.2549, 0.1019, 0.8009], ["O", "4e", 0.2899, 0.5894, 0.0439], ["O", "4e", 0.254, 0.2191, 0.4272], ["O", "4e", 0.3502, 0.1199, 0.2827], ["O", "4e", 0.4712, 0.6965, 0.8484]], "relaxed_in": "r²SCAN+U+rVV10 (U = 1.7 eV on Mn)", "starting_structure": "a measured one from the Crystallography Open Database"}, "ground_state": {"method": "r²SCAN+U+rVV10", "program": "dft", "energy_above_hull_meV_per_atom": 56, "magnetic_order": "antiferromagnetic"}, "notes_on_the_results": {"notes": ["Every transition is moved up by 1.21 eV, which makes the least direct gap 3.76 eV, as in HSE06. That is also its band gap.", "The transition across r²SCAN+U+rVV10's least direct gap is weak: its Kane energy 2|p|²/m is 0.01 eV, as a mean over polarisations. Several states lie at each end, and the Kane energy is summed over those at one end. No transition at that point up to 3.0 eV higher has a mean Kane energy of 1 eV.", "Some polarisation reaches 1 per μm at 3.78 eV, but from 4.25 to 4.98 eV none does, and only at 5.05 eV do they all. The first polarisation lies along c and the last at 7° from a, 72° apart. In between, the strongest absorption falls back to 0.00 per μm, at 4.40 eV.", "Up to 11 eV, the mean ε₂, smoothed by 0.1 eV, has peaks of 0.76 at 7.0 eV, 2.0 at 9.8 eV and 2.0 at 10.6 eV.", "A weaker band lies below the main absorption, and the onset at 1 per μm may be either's."]}, "run_times": {"this_property": ["HSE06 single point with band energies (160 atoms, 4 k-points, bands at 1 k-point, spin-polarised): 1.8 min on 32 vCPUs (AMD EPYC).", "r²SCAN+U+rVV10 single point with independent-particle optics (160 atoms, 36 k-points, 18-point k-mesh for the optics, 731 bands, k·p interpolation between the k-points, spin-polarised): 7.8 min on 16 vCPUs (AMD EPYC).", "r²SCAN+U+rVV10 single point with independent-particle optics (160 atoms, 36 k-points, 1 k-point for the optics, 255 empty bands, spin-polarised): 18 min on 16 vCPUs (AMD EPYC).", "Together these used 7.8 vCPU-hours."]}}